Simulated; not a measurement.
{"formula": "TlCrO4Br", "space_group": "C2/m", "property": "relaxed structure and formation energy", "method": {"name": "r²SCAN", "program": "our DFT code", "known_error": "On oxides and halides in our tests, it missed measured formation enthalpies by 0.07 eV per atom and volumes by 1% on average. Its competing phases and elements may have used any of our builds. Put on one zero, their energies agreed within 0.13 meV per atom in nine of ten, but about one magnetic run in fifty ended in another state."}, "notes": ["A learned potential took the relaxation's first steps, and DFT finished it. No distortion of lower symmetry was looked for, except any that an order of spins or orbitals brings, so the crystal may be unstable against one.", "The values with spin–orbit coupling rest on a further run, with no atom moved. All the others leave it out. In our tests on six compounds, our DFT code and VASP differed by 0.01 eV per atom on average in the coupling's effect on the formation energy.", "The hull is built from a list of measured and predicted phases of these elements, in the same method. Most of those were relaxed by a learned potential and then loosely by DFT, which in a few left the potential's cell as it was.", "In our tests the cohesive energies of 22 transition metals missed by 0.4 eV per atom on average, and a compound carries its elements' errors in proportion.", "Without spin–orbit coupling, which lowers free atoms of Tl, Pb, Bi and Po, the cohesive energy is too high.", "A label such as O1 counts that element's sites, in the structure's order.", "Our list of phases has no other structure of this formula, so none was compared.", "The gap in r²SCAN is typically 20 to 30% too narrow, by our tests."], "structure": {"cell": {"a": 8.897, "b": 7.104, "c": 9.261, "beta": 115.2}, "sites": [["Tl", "4i", 0.0542, 0, 0.2296], ["Cr", "4i", 0.3093, 0, 0.6521], ["Br", "4i", 0.2256, 0, 0.0462], ["O", "4i", 0.1306, 0, 0.6619], ["O", "4i", 0.2755, 0, 0.4625], ["O", "8j", 0.0807, 0.315, 0.2575]], "relaxed_in": "r²SCAN", "before_relaxation": {"source": "a calculated one from the Alexandria database", "space_group": "C2/m", "cell": {"a": 9.394, "b": 7.224, "c": 9.495, "beta": 119.08}, "sites": [["Tl", "4i", 0.049, 0, 0.2278], ["Cr", "4i", 0.3057, 0, 0.6646], ["Br", "4i", 0.2244, 0, 0.0574], ["O", "4i", 0.1331, 0, 0.6715], ["O", "4i", 0.2643, 0, 0.4711], ["O", "8j", 0.0816, 0.3155, 0.2416]]}}, "values": {"formation_energy_eV_per_atom": -1.278, "energy_above_hull_meV_per_atom": 23, "cohesive_energy_eV_per_atom": 3.89, "band_gap_eV": 1.73, "gap_is_direct": false, "least_direct_gap_eV": 1.8, "density_g_per_cm3": 5.02, "volume_Å3_per_atom": 18.92, "magnetic_order": "none", "formation_energy_with_spin_orbit_eV_per_atom": -1.264, "band_gap_with_spin_orbit_eV": 1.73, "least_direct_gap_with_spin_orbit_eV": 1.79, "dimensions_of_bonding": 3, "is_polar": false, "nearest_neighbours_Å": {"Cr–O": 1.63, "Tl–O": 2.22, "Tl–Br": 2.7}, "neighbours": {"Tl": "4 O (1 at 2.22, 2 at 2.25 and 1 at 2.26 Å) and 2 Br at 2.70 and 2.72 Å [TlO₄Br₂ octahedron, angles 82 to 97°]", "Cr": "4 O (1 at 1.63, 2 at 1.64 and 1 at 1.65 Å) [CrO₄ tetrahedron]", "Br": "2 Tl at 2.70 and 2.72 Å (93° apart)", "O1": "1 Cr at 1.63 Å and 1 Tl at 2.26 Å (Cr–O–Tl 159°)", "O2": "1 Cr at 1.65 Å and 1 Tl at 2.22 Å (Cr–O–Tl 136°)", "O3": "1 Cr at 1.64 Å and 1 Tl at 2.25 Å (Cr–O–Tl 150°)"}, "shortest_distances_of_other_pairs_Å": {"Tl–Cr": 3.59, "Tl–Tl": 3.94}, "lowest_mixture_of_other_formulas": [{"formula": "TlCrO4", "space_group": "Pnma", "share_of_atoms": 0.429, "formation_energy_eV_per_atom": -1.513, "structure_is_from": "the Materials Project"}, {"formula": "TlCr3O8", "space_group": "C2/m", "share_of_atoms": 0.286, "formation_energy_eV_per_atom": -1.878, "structure_is_from": "the Materials Project"}, {"formula": "TlBr3", "space_group": "C2/m", "share_of_atoms": 0.191, "formation_energy_eV_per_atom": -0.594, "structure_is_by_analogy": true}, {"formula": "O2", "space_group": "C2/m", "share_of_atoms": 0.095, "formation_energy_eV_per_atom": -0.028, "structure_is_from": "the Materials Project"}], "energy_above_that_mixture_meV_per_atom": 23}, "notes_on_the_results": {"notes": ["Through its 2 Br and 4 O, Tl shares an edge with 1 Tl, and corners with 4 Cr. Through its 4 O, Cr shares corners with 4 Tl.", "The formation energy is relative to hcp Tl, antiferromagnetic bcc Cr, solid Br₂ and O₂ molecules.", "No moments survive from a start with parallel spins.", "The band gap is indirect, from the zone-boundary point k = (1, 0, −0.5) to a point near k = (0.39, 0, −0.54). The least direct gap lies at a point near k = (0.43, 0, −0.55). Here k is in the reciprocal axes of the conventional cell."]}, "run_times": {"relaxation_and_ground_state": ["The learned potential PET-OMat, first guess at the structure, which DFT may not use (14 atoms): 11 s on 4 vCPUs (AMD EPYC).", "Our DFT code, r²SCAN single point, 3 runs (14 atoms): from 8 s (30 k-points) to 20 s (144 k-points) on 4 vCPUs (Intel Xeon), summing to 43 s.", "Our DFT code, r²SCAN relaxation (14 atoms, 45 k-points, 9 steps): 11 s on 16 vCPUs (Intel Xeon).", "Our DFT code, r²SCAN single point with band energies (14 atoms, 45 k-points, bands at 78 k-points): 11 s on 16 vCPUs (Intel Xeon).", "Our DFT code, r²SCAN single point with band energies, 2 runs (14 atoms, 45 k-points): 18 s (bands at 30 k-points) and 22 s (bands at 26 k-points) on 4 vCPUs (Intel Xeon).", "Our DFT code, r²SCAN+SOC single point with band energies (14 atoms, 30 k-points, bands at 13 k-points): 13 s on 16 vCPUs (Intel Xeon).", "Together these used 16 vCPU-minutes."]}}